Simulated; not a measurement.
{"formula": "W2Mn3Fe", "space_group": "R-3m", "property": "magnetic ground state among collinear orders", "method": {"name": "r²SCAN", "program": "dft", "known_error": "On metals of V to Ni other than oxides and halides in our tests, it told rightly whether a magnet has a net moment or is an antiferromagnet in 82 of 96, made strong magnets' net moments 14% too large on average, and gave moments to 13 of 22 that have no magnetic order. Its competing phases and elements may have used any of our builds. Put on one zero, their energies agreed within 0.13 meV per atom in nine of ten, but about one magnetic run in fifty ended in another state."}, "notes": ["The moments are spins alone, and a site's is that within a sphere whose radius is about 0.4 of its atom's shortest bond.", "The values with spin–orbit coupling rest on a further run, with no atom moved and the spins started along c. All the others leave it out.", "r²SCAN puts the magnetic metals Cr, Fe and Co too low in energy beside many of their compounds, so one that has been made can seem unstable, most of all where that element is among its competing phases.", "Plain r²SCAN's moments in the antiferromagnetic metals that we tested were about right where the measured ones are large, but 1 to 2 μB too high where those are about 2 μB or less. Plain r²SCAN also gives moments, small or large, to many metals that have no magnetic order."], "caution": "Some of these results are doubtful; see the notes after them.", "values": {"magnetic_order": "antiferromagnetic", "kind_of_order_is_decided_in_this_method": true, "net_moment_μB_per_formula_unit": 0.0, "site_moments_μB": {"W": [0.07, -0.07, 0.03, -0.03], "Mn": [2.32, -2.32, 2.2, -2.2], "Fe": [2.03, -2.03]}, "with_spin_orbit": {"sizes_of_spin_moments_μB": {"Mn": 2.24, "Fe": 2.03}}, "without_it_on_the_same_k_points": {"sizes_of_spin_moments_μB": {"Mn": 2.25, "Fe": 2.03}}, "list_of_orders": [{"order": "the ground state's order (spins opposed in 1/6 of the Fe–Mn pairs at 2.37 Å and 1/3 of the Mn–Mn pairs at 2.41 Å)", "energy_meV_per_magnetic_atom": -61}, {"order": "spins opposed in 1/3 of the Fe–Mn pairs at 2.37 Å and 2/3 of the Mn–Mn pairs at 2.41 Å (1.1 μB on Fe)", "energy_meV_per_magnetic_atom": -47}, {"order": "spins opposed in 2/3 of the Fe–Mn pairs at 2.37 Å and 2/3 of the Mn–Mn pairs at 2.41 Å", "energy_meV_per_magnetic_atom": -33}, {"order": "parallel spins", "energy_meV_per_magnetic_atom": 0}]}, "structure": {"cell": {"a": 4.79, "c": 11.621}, "sites": [["W", "6c", 0, 0, 0.3751], ["Mn", "9d", 0.5, 0, 0.5], ["Fe", "3a", 0, 0, 0]], "relaxed_in": "r²SCAN", "starting_structure": "a calculated one from the Alexandria database"}, "ground_state": {"method": "r²SCAN", "program": "dft", "energy_above_hull_meV_per_atom": 142}, "notes_on_the_results": {"notes": ["By their coarse meshes of k-points, the list's energies can be several meV off.", "Another structure of this formula, one from OQMD in space group P6_3/mmc, lies 25 meV per atom below the crystal.", "Spins are opposed in 1/6 of the Fe–Mn pairs at 2.38 Å and in 1/3 of the Mn–Mn pairs at 2.39 Å. The spins form (101) layers 2.0 Å apart, two up and two down.", "This is the lowest state found from 15 collinear starts. The list's distances and energies, per Mn or Fe atom, are from rougher runs with fewer k-points, on the structure relaxed from parallel spins. With the two compared states relaxed and with the full k-points, this state lies 74 meV per Mn or Fe atom below parallel spins. The list leaves out further states, from −31 up.", "In its magnetic order, a distortion strains the crystal by up to 0.6% and shifts atoms by up to 0.06 Å, which is averaged out in the structure that is given."]}}